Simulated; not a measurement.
{"formula": "Ag2HgSnSe4", "space_group": "Pmn2_1", "property": "point defect", "of": {"defect": "interstitial H"}, "method": {"name": "r²SCAN+rVV10 supercell at one k-point, searched from several starting structures in PBEsol, corrected for its size, and set against HSE06's band edges, with the energies of the states that are stable or nearly so from a larger supercell of 96 atoms", "program": "VASP 6.6.1, with our DFT code for the band edges and the permittivity, and pydefect 0.10.1 for the correction", "known_error": "Hydrogen's levels were 0.07 eV from measured ones on average in eight semiconductors; formation energies were 0.5 eV off for Schottky and Frenkel pairs, nearly all in halides, and a like calculation of neutral oxygen vacancies was 0.8 eV off; those tests had no larger supercell and no host whose gap r²SCAN closes."}, "notes": ["Charges from +1 to −1 were calculated, in a supercell of 48 atoms whose images lie 10.3 Å apart. There, at one mean-value k-point, away from Γ, VASP relaxed 34 defect structures with PBEsol, and then, with r²SCAN+rVV10, the best at each charge that the defect held. A relaxation stops, often at its first step in the second functional, once it is predicted to gain under 4 meV more in the first or 8 meV in the second, and that gain is counted. One that runs out of steps may have up to 50 meV left. The size correction (after Kumagai and Oba) uses a static permittivity taken as 12.4 to 16.6 by axis. In our DFT code's perturbation theory with r²SCAN a polar vibration is too near zero in frequency to fix the permittivity, and that vibration is taken as real and very soft. That functional gives this crystal next to no gap, so the permittivity is a rough one, from a coarse k-mesh that avoids the points of high symmetry.", "H₂ is taken as no richer than at 1000 K and 1 bar, and all else is at 0 K.", "The remaining notes are on the crystal's structure and ground state.", "r²SCAN+rVV10 puts Cu's and Ag's filled d levels too high, so such a compound's gap is typically 0.6 to 1.1 eV too narrow, and can close."], "caution": "Some of these results are doubtful; see the notes after them.", "structure": {"cell": {"a": 8.386, "b": 7.45, "c": 7.073}, "sites": [["Ag", "4b", 0.2438, 0.1794, 0], ["Hg", "2a", 0, 0.3518, 0.4695], ["Sn", "2a", 0, 0.6678, 0.9791], ["Se", "2a", 0, 0.3489, 0.8529], ["Se", "2a", 0, 0.6828, 0.3408], ["Se", "4b", 0.2554, 0.1562, 0.3665]], "relaxed_in": "r²SCAN+rVV10", "starting_structure": "a measured one from the Crystallography Open Database"}, "values": {"host_band_gap_eV": 0.43, "stable_charges": [1, 0], "transition_levels": [{"charges": "+1/0", "above_valence_band_eV": 0.43, "below_conduction_band_eV": 0.01, "kind": "shallow donor"}], "formation_energy_with_fermi_level_at_valence_band_top_eV": {"+1": 0.75, "0": 1.17, "-1": 2.14}, "formation_energy_with_fermi_level_in_mid_gap_eV": 0.96, "growth_for_these_energies": {"favours_the_defect": "most", "chemical_potentials_from_elements_at_0_K_eV": {"H": -0.71}, "in_equilibrium_with": ["H₂ gas at 1000 K and 1 bar"]}}, "ground_state": {"method": "r²SCAN+rVV10", "program": "our DFT code", "energy_above_hull_meV_per_atom": 14, "magnetic_order": "none"}, "notes_on_the_results": {"notes": ["Aligned by the mean electrostatic potential, HSE06's valence-band top lies 0.30 eV below r²SCAN+rVV10's, and its conduction-band bottom 0.09 eV above r²SCAN+rVV10's, whose gap is 0.04 eV with the supercell's settings. Since its bands meet or nearly do, r²SCAN+rVV10's edges needn't be the same states as HSE06's, so whatever rests on them is rough. Spin–orbit coupling is left out, and may narrow that gap by up to a few tenths of an eV. Unless it is said below, a deep level stays put while those edges move, so its depth changes by that edge's shift.", "With r²SCAN+rVV10, VASP also relaxed the states that are stable or nearly so in a larger supercell, of 96 atoms whose images lie 13.3 Å apart, and corrected them likewise. That changed their energies by 0.00 eV at +1. The results include those changes, while the structures and any other state's energy are the first cell's. Counting from the valence-band top, the first cell alone gave (+1/0) shallow, under 0.01 eV from the conduction-band bottom by a hydrogen-like model.", "The level (+1/0) is shallow: no deeper state of its electron was found by a search that began in PBEsol, and a hydrogen-like model with a calculated band mass of 0.097 free-electron masses binds it by under 0.01 eV. No negative state was found to be stable in the gap (though the crossing (+1/−1) lies only 0.26 eV inside the conduction band).", "At a charge of +1, it has 1 Se at 1.47 Å.", "At a charge of −1 it or the atoms near it can rearrange, but the best such structure that was found misses being stable by 0.53 eV where it comes nearest: it has 1 Se at 1.49 Å, and one Se atom has moved 1.1 Å towards it.", "Only its likeliest places were calculated, so a lower one may have been missed. With so narrow a gap in r²SCAN the bands are far from parabolic, so the band mass is rough, and so is a shallow level's depth. Only the nearest neighbours are listed, so longer bonds may be left out."]}, "run_times": {"this_property": ["Our DFT code, r²SCAN single point, 2 runs (16 atoms): 23 s (24 k-points) and 72 s (200 k-points) on 4 vCPUs (Intel Xeon).", "Our DFT code, r²SCAN single point with band energies (16 atoms, 120 k-points, bands at 127 k-points): 4 s on one H100 GPU.", "Our DFT code, r²SCAN single point with band energies, 2 runs (16 atoms, 120 k-points): 14 s (bands at 20 k-points) and 31 s (bands at 18 k-points) on 16 vCPUs.", "Our DFT code, r²SCAN single point with band energies (16 atoms, 54 k-points, bands at 4 k-points): 40 s on 4 vCPUs (Intel Xeon).", "Our DFT code, HSE06 single point with band energies, 2 runs (16 atoms, 36 k-points): 3.4 min (bands at 4 k-points) and 12 min (bands at 3 k-points) on 16 vCPUs (AMD EPYC).", "Our DFT code, HSE06 single point (16 atoms, 36 k-points): 9.7 min on 16 vCPUs (Intel Xeon).", "Our DFT code, r²SCAN DFPT permittivity and Born charges with their ground state (16 atoms, 3×3×3 k-mesh): 6.3 min on 16 vCPUs (AMD EPYC).", "Our DFT code, r²SCAN DFPT Γ-point phonons with their ground state (16 atoms, 3×3×3 k-mesh): 76 min on 16 vCPUs (AMD EPYC).", "pydefect, finite-size charge corrections, 34 runs: 2 to 3 s each on 4 vCPUs (AMD EPYC), summing to 71 s.", "Its runs, timed or not, include those on the perfect crystal, and any on an element, but not those behind its hull of competing phases."]}}